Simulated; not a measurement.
{"formula": "Tl2CuZnF6", "space_group": "I4/mmm", "property": "magnetic ground state among collinear orders", "method": {"name": "r²SCAN", "program": "dft", "known_error": "On insulators without a U in our tests, it told rightly whether a magnet has a net moment or is an antiferromagnet in 124 of 135, missed measured ordered moments by 0.4 μB on average, and gave an order to 9 of 22 that really have none. Its competing phases and elements may have used any of our builds. Put on one zero, their energies agreed within 0.13 meV per atom in nine of ten, but about one magnetic run in fifty ended in another state."}, "notes": ["The moments are spins alone, and a site's is that within a sphere whose radius is about 0.4 of its atom's shortest bond.", "A label such as F2 counts that element's sites, in the structure's order.", "The values with spin–orbit coupling rest on a further run, with no atom moved and the spins started along c. All the others leave it out."], "caution": "Some of these results are doubtful; see the notes after them.", "values": {"magnetic_order": "antiferromagnetic", "kind_of_order_is_decided_in_this_method": true, "net_moment_μB_per_formula_unit": 0.0, "site_moments_μB": {"Cu": [0.76, -0.76], "F2": [0.05, -0.05]}, "with_spin_orbit": {"sizes_of_spin_moments_μB": {"Cu": 0.76}}, "without_it_on_the_same_k_points": {"sizes_of_spin_moments_μB": {"Cu": 0.76}}, "list_of_orders": [{"order": "the ground state's order (spins opposed in all of the Cu–Cu pairs at 5.70 Å and half at 5.98 Å)", "energy_meV_per_magnetic_atom": -3.1}, {"order": "spins opposed in half of the Cu–Cu pairs at 5.70 Å and half at 5.98 Å", "energy_meV_per_magnetic_atom": -1.3}, {"order": "parallel spins", "energy_meV_per_magnetic_atom": 0}, {"order": "spins opposed in none of the Cu–Cu pairs at 5.70 Å and all at 5.98 Å", "energy_meV_per_magnetic_atom": 1.7}]}, "structure": {"cell": {"a": 5.694, "c": 8.841}, "sites": [["Tl", "4d", 0, 0.5, 0.25], ["Cu", "2a", 0, 0, 0], ["Zn", "2b", 0, 0, 0.5], ["F", "4e", 0, 0, 0.2797], ["F", "8h", 0.2383, 0.2383, 0]], "relaxed_in": "r²SCAN", "starting_structure": "a calculated one from the Alexandria database"}, "ground_state": {"method": "r²SCAN", "program": "dft", "energy_above_hull_meV_per_atom": 8}, "notes_on_the_results": {"notes": ["By their coarse meshes of k-points, the list's energies can be several meV off.", "Spins are opposed in all of the Cu–Cu pairs at 5.69 Å and in half at 5.98 Å. The spins form alternating (110) layers, 4.0 Å apart.", "This is the lowest state found from five collinear starts. The list's distances and energies, per Cu, are from rougher runs with fewer k-points, on the structure relaxed from parallel spins. With the two compared states relaxed and with the full k-points, this state lies 3.1 meV per Cu below parallel spins. The list leaves out the state without moments, which lies at +573.", "Without a U, the gap in r²SCAN of a compound with moments on an open d shell can be several times too narrow."]}}